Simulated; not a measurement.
{"material": "amorphous Nb₇₈La₈Ta₈Si₆ oxide", "nominal_atomic_percent": {"La": 2.36, "Nb": 23.01, "O": 70.5, "Si": 1.77, "Ta": 2.36}, "how_its_cells_were_made": "The learned potential PET-MAD-S 1.6 cooled 6 melts of about 101 atoms (starting temperature 3300 to 3700 K) at 73 to 81 K/ps, with its pressure corrected to DFT's, to 45% of their starting temperature, and then to 300 K in a few ps. VASP, in r²SCAN+rVV10 without spin, then relaxed each glass's atoms and volume at 0 K. Springs kept the hot anions from pairing. So fast a quench leaves more disorder than a real glass has, and the composition may really crystallise or unmix.", "cell": "Number 2 of 6. One cell's values scatter about the glass's.", "atoms_in_the_cell": {"La": 2, "Nb": 23, "O": 70, "Si": 1, "Ta": 3}, "structure": {"method": "A learned potential's quench, last relaxed in r²SCAN+rVV10 by our DFT code.", "cubic_cell_side_angstrom": 11.27, "positions_angstrom": {"La": [[4.7, 8.91, 7.57], [10.05, 2.3, 4.12]], "Nb": [[10.43, 6.54, 8.2], [2.86, 1.42, 3.22], [3.44, 1.97, 6.72], [6.62, 0.46, 5.41], [1.54, 10.28, 7.9], [8.06, 10.67, 2.9], [7.67, 4.94, 7.97], [4.47, 9.31, 3.58], [9.53, 5.0, 1.43], [0.9, 2.98, 1.23], [8.58, 1.4, 8.41], [6.38, 4.18, 0.87], [4.61, 5.31, 5.46], [8.32, 9.41, 7.13], [10.08, 8.36, 0.01], [7.75, 5.04, 4.45], [5.29, 1.38, 9.82], [6.84, 7.3, 9.88], [4.67, 9.95, 11.11], [0.18, 3.68, 7.36], [1.1, 8.17, 2.94], [10.86, 10.21, 4.89], [9.76, 0.83, 0.6]], "O": [[9.06, 10.71, 8.18], [6.78, 5.35, 6.36], [8.21, 8.34, 10.74], [7.03, 8.26, 8.11], [2.95, 0.04, 7.28], [10.96, 0.66, 5.42], [4.75, 4.95, 1.65], [7.6, 5.82, 2.54], [3.33, 1.43, 9.97], [7.75, 3.2, 8.5], [9.78, 4.79, 3.39], [2.23, 4.25, 1.78], [3.97, 2.91, 3.2], [4.41, 6.81, 6.42], [0.17, 6.61, 6.49], [7.11, 0.86, 9.44], [2.84, 10.27, 0.06], [6.51, 10.19, 6.56], [4.02, 9.38, 5.27], [5.22, 8.25, 10.04], [0.37, 0.68, 0.92], [7.82, 1.24, 6.67], [5.66, 7.62, 3.58], [4.9, 1.88, 8.02], [1.8, 2.7, 7.46], [4.9, 10.64, 9.33], [1.06, 9.99, 3.7], [0.02, 4.17, 5.54], [10.81, 8.11, 4.29], [9.9, 10.94, 3.09], [3.98, 3.81, 6.37], [5.7, 2.99, 10.8], [8.87, 9.89, 5.32], [1.1, 2.56, 10.71], [6.47, 6.51, 0.4], [5.45, 8.94, 1.38], [6.3, 10.35, 3.86], [8.66, 6.29, 9.12], [9.53, 4.96, 7.33], [0.42, 5.07, 8.62], [9.54, 8.04, 7.34], [9.56, 1.48, 10.22], [0.85, 6.3, 3.4], [1.03, 2.16, 3.08], [10.04, 2.54, 1.63], [2.62, 1.59, 1.28], [2.56, 1.49, 5.11], [6.93, 3.15, 2.13], [10.24, 2.35, 7.77], [0.89, 11.14, 9.44], [0.39, 8.4, 1.27], [7.85, 1.0, 4.02], [6.29, 5.63, 9.12], [2.98, 8.27, 2.86], [8.26, 3.46, 5.08], [7.99, 0.3, 1.3], [9.98, 10.19, 0.12], [3.75, 11.03, 3.01], [10.89, 7.72, 9.72], [8.08, 8.77, 2.37], [0.37, 9.65, 6.56], [2.44, 8.84, 8.41], [5.9, 4.8, 4.16], [9.62, 6.82, 1.12], [5.08, 1.36, 5.47], [3.39, 5.35, 3.98], [11.18, 4.63, 0.74], [8.89, 6.46, 5.07], [5.34, 0.31, 0.32], [8.24, 4.47, 0.19]], "Si": [[3.59, 4.43, 2.64]], "Ta": [[10.78, 6.17, 4.79], [1.9, 0.69, 10.89], [6.72, 7.52, 2.05]]}}, "density": {"method": "The volume that VASP's r²SCAN+rVV10 gave after the learned potential's quench.", "known_error": "It was 4% from the measured density (root mean square) in 45 oxide glasses and dense films.", "g_per_cm3": 4.76}, "thermal_conductivity": {"method": "Calculated by the harmonic theory of Allen and Feldman, in r²SCAN+rVV10 without spin, by our plane-wave PAW DFT code. That relaxed the cell's atoms again at its volume, to 0.003 eV/Å, and found its force constants by perturbation theory, at 500 eV and Γ. They were interpolated to 4×4×4 wavevectors, with the long-ranged forces of the Born charges. A mode's diffusivity sums its couplings to the others by the heat flux, and we gave that sum's delta function a Gaussian's standard deviation of 1.1 meV, which is four spacings of the lower half of the modes. The modes have Bose–Einstein statistics, and the structure is frozen at every temperature. Anharmonicity, the long free paths of sound waves, any electrons' heat and a film's interfaces are left out.", "known_error": "It usually reads low, and it failed its check on films. For about 55 bulk oxide glasses at room temperature, it gave a median 0.8 of the measured value, and 0.65 to 1.1 for eight in ten. About a quarter of those were measured as diffusivities, which we multiplied by our own heat capacities. For 19 oxide and nitride films the median was 0.8 too, but that range was 0.5 to 1.6, and it predicted the changes between one laboratory's films no better than assuming none. In–Zn and In–Ga–Zn oxides read 0.45 to 0.75, and no oxide of Hf or Zr could be checked. Other temperatures are nearly unchecked, and the cold values can be much lower still, as Si₃N₄'s was at 100 K.", "at_300_k_w_per_m_k": 0.689, "along_x_y_and_z_at_300_k_w_per_m_k": [0.673, 0.686, 0.708], "by_temperature_w_per_m_k": {"100 K": 0.365, "150 K": 0.49, "200 K": 0.579, "250 K": 0.642, "300 K": 0.689, "400 K": 0.749, "500 K": 0.784, "600 K": 0.805}}, "dielectric_response": {"method": "Perturbation theory in r²SCAN+rVV10 by our DFT code, on a shifted 2×2×2 mesh, with the ions' part from the harmonic modes at Γ. One soft mode can dominate that part in a cell.", "known_error": "These weren't themselves checked against measurements. In 356 oxide cells both constants were a median 2% above those of a method in VASP, whose static constant erred by about 25% against measured oxides. That one was 1.6 to 1.8 times too high for five of nine films with much La or Zr, and only 0.4 to 0.6 of the four highest measured constants, those of Nb₂O₅, SrTa₂O₆, LaLuO₃ and a bismuth borate.", "electronic_dielectric_constant": 4.39, "static_dielectric_constant": 22.5, "mean_born_charges_e": {"La": 4.59, "Nb": 6.1, "O": -2.46, "Si": 4.21, "Ta": 6.24}}, "run_times": ["r²SCAN+rVV10 relaxation, perturbation theory with a field and Allen–Feldman sums in our DFT code (99 atoms): 547 s on 16 vCPUs (AMD EPYC)."]}